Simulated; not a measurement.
{"formula": "MnGaGe", "space_group": "I4/mmm", "property": "plasma frequency and Fermi velocity", "method": {"name": "r²SCAN", "program": "The DFT code and BoltzTraP2 26.3.1", "known_error": "In our tests on 28 metals, its plasma frequencies missed the measured ones by 13% in the median and were mostly too high, most of all in the magnets Fe and FeSn, at 1.7 and 2.6 times the measured."}, "notes": ["BoltzTraP2 interpolated the bands from 525 irreducible k-points. The sums over the Fermi surface are at 300 K, without spin–orbit coupling. The plasma frequency is Drude's, unscreened. All electrons are taken to have one mean free path λ, which isn't calculated. Correlations that make electrons heavier are left out.", "These are the figures of the magnetic order that is given, and can change much with that order.", "The remaining notes are on the crystal's structure and ground state.", "r²SCAN can give a metal moments that are too large, or that the real one lacks, and can choose the wrong order.", "r²SCAN's large moments on Mn made several metals' volumes over 5% too large in our tests."], "caution": "The crystal's structure or ground state is in some doubt; see the notes after the results.", "values": {"plasma_frequency_eV": 5.02, "rms_fermi_velocity_1e5_m_per_s": 5.26, "resistivity_times_mean_free_path_1e-16_ohm_m2": 12.0, "lowest_plasma_frequency_eV": 4.7, "highest_plasma_frequency_eV": 5.17, "resistivity_times_mean_free_path_along_best_axis_1e-16_ohm_m2": 11.3, "resistivity_times_mean_free_path_along_worst_axis_1e-16_ohm_m2": 13.6, "spin_polarisation_of_current_percent": 27}, "structure": {"cell": {"a": 4.016, "c": 11.774}, "sites": [["Mn", "4c", 0, 0.5, 0], ["Ga", "4e", 0, 0, 0.1464], ["Ge", "4e", 0, 0, 0.3577]], "relaxed_in": "r²SCAN", "starting_structure": "a calculated one from the Alexandria database"}, "ground_state": {"method": "r²SCAN", "program": "dft", "energy_above_hull_meV_per_atom": 51, "magnetic_order": "ferromagnetic", "kind_of_order_is_decided_in_this_method": false}, "notes_on_the_results": {"notes": ["The plasma frequency is 5.17 eV in the ab plane and 4.70 along c, with a root mean square of 5.02.", "The resistivity times λ is 11.3 × 10⁻¹⁶ Ω m² in the ab plane and 13.6 along c, with a harmonic mean of 12.0.", "The mean plasma frequency is 4.00 eV for the majority spin and 3.03 eV for the minority spin, which add in squares. In these sums the two spins have 0.20 and 0.35 states per eV and atom, with root-mean-square velocities of 6.93 and 3.99 × 10⁵ m/s. With one relaxation time, the current's spin polarisation is 27%, in favour of the majority spin.", "The remaining notes are on the crystal's structure and ground state.", "Another structure of this formula, one from the Materials Project in space group P4/nmm, lies 10 meV per atom below the crystal.", "The magnetic order is undecided, since the lowest states are too close to rank with confidence."]}, "run_times": {"this_property": ["r²SCAN single point with band energies (6 atoms, 972 k-points, bands at 87 k-points, spin-polarised): 23 s on 4 vCPUs (AMD EPYC).", "r²SCAN single point with band energies, 4 runs (6 atoms, 972 k-points, spin-polarised): from 13 s (bands at 187 k-points) to 20 s (bands at 525 k-points) on 16 vCPUs (AMD EPYC), summing to 65 s.", "BoltzTraP2, band interpolation and Boltzmann transport, 3 runs (6 atoms, 7 bands): from 13 s (187 irreducible k-points) to 15 s (87 irreducible k-points) on 4 vCPUs (Intel Xeon), summing to 42 s.", "Together these used 22 vCPU-minutes."]}}